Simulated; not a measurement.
{"material": "amorphous SiO₂/largely crystalline HfO₂ with an oxide layer of 75% Lu and 25% Sr", "family": "dipole layers between amorphous silica and largely crystalline hafnia", "design": {"dopant": "Lu", "codopant": "Sr", "share": 25}, "added_cations_1e14_per_cm2": {"Lu": 5.44, "Sr": 1.81}, "method": "Learned potentials made this structure. NEP89 quenched the two films, and PET-MAD relaxed them, and then, with every mass set to 25 u, melted the middle of the stack at 5000 K, held it at 3200 K for 4.5 ps, cooled it to 1400 K in 9 ps and then to 100 K, and relaxed it. r²SCAN at 500 eV (PAW, Γ point, dipole correction) then relaxed it for up to 12 steps, towards 0.12 eV/Å. Atoms tagged 0 stayed where the potentials put them, and those tagged 2 moved as one body. The undoped stacks' and crystalline oxides' values were calculated beforehand in the DFT code, with the same PAW files. A threshold shift is the vacuum step of a blank, which is the same stack with a layer of HfO₂, less this stack's.", "check_against_measurements": "This method missed its check: for six elements, differences between mean shifts were 0.32 V off, where 0.25 was allowed and predicting no change gives 0.44. That supports a large change's direction, and not its size. The other quantities are unchecked. No measured shift was compared for Lu. Measured with Sr alone, in other stacks: the most negative of five caps of unknown dose (Kirsch et al., Applied Physics Letters, 2008), whose shifts were 0.25 to 0.6 V in size (Sivasubramani et al., VLSI Symposium 2007).", "limits": "There is no silicon channel, gate metal or fixed charge, and the layer was put at the interface by hand. The potentials have no explicit long-range electrostatics. PET-MAD's energies favour large dipoles more than r²SCAN's do, so it probably exaggerates differences between layers. The slab's free faces can set its gap. The melt's height is fixed by an assumed volume for each oxide, which the added thickness mostly repeats.", "note": "This is one small glass. Its step scatters from glass to glass by 0.6 to 1.2 V, depending on the layer, so only the mean of many is a prediction. A state's shares are as the DFT code divides it among the atoms, and another division would give other shares.", "zero_of_the_shifts": "The blank only adds HfO₂ to HfO₂, which should shift nothing, yet its vacuum step lies 0.26 ± 0.05 V from that of the stack with no layer, for an unknown cause. So the zero of these shifts is unsure by about that much, and those from the blank were mostly more negative than the measured ones.", "threshold_shift_of_all_cells_V": {"mean": -0.418, "standard_error": 0.079, "cells": 126, "mean_from_the_stack_with_no_layer": -0.154}, "r2SCAN": {"vacuum_step_hafnia_less_silica_eV": -1.51, "slab_gap_eV": 4.255, "highest_filled_state_shares": {"Si": 0.0, "O": 0.9, "Hf": 0.04, "Lu": 0.06, "Sr": 0.0}, "lowest_empty_state_shares": {"Si": 0.0, "O": 0.41, "Hf": 0.57, "Lu": 0.01, "Sr": 0.0}, "threshold_shift_V": 0.03, "largest_force_left_eV_per_angstrom": 0.089, "dopants": {"Lu": {"effective_coordination_number": 5.54, "oxygen_bond_angstrom": 2.208, "share_of_its_oxygens_on_Si": 0.44, "share_of_its_oxygens_on_Hf": 0.67}, "Sr": {"effective_coordination_number": 4.67, "oxygen_bond_angstrom": 2.548, "share_of_its_oxygens_on_Si": 0.5, "share_of_its_oxygens_on_Hf": 0.5}}, "Si_O_Si_bridges": 42, "oxygens_on_one_Si": 12, "O_O_bonds": 0}, "structure_from_the_learned_potentials": {"cell_angstrom": [10.5, 10.5, 29.0], "elements": "Si O Si O O O O O O Si O O Si O O O Si O O O Si O O O Si O O O O O Si O Si Si Si Si Si Si O O O O O Si Si O O O Si O O Si O Si Si O O Si O Si O O O O Si O O O O O Si O O Hf O O O O O O O O Hf Hf O Hf O O Hf O O O O O O O O O Hf Hf Hf Hf Hf Hf Hf O Hf O O O O O Hf Hf Hf Hf O O O Hf O O O Hf O O O Hf O O O O O Hf Hf O O O O Hf O Hf O O Lu Lu O Sr Lu O O O Lu O O Sr O Lu O O O Lu O", "tags": "0010100110000100011111110000010100001110001101101101011001100100011011102112212211121121212121122212121112211112112122112222112222121221121212211111111111111111111", "positions_angstrom": [[4.132, 8.754, 5.899], [2.688, 8.373, 5.197], [8.988, 10.481, 12.588], [7.721, 10.191, 6.26], [9.176, 10.172, 14.128], [3.812, 10.216, 6.506], [1.936, 1.716, 6.017], [3.758, 3.073, 9.977], [1.3, 1.618, 13.578], [5.612, 3.394, 6.61], [0.353, 2.418, 8.107], [10.269, 0.332, 6.613], [8.254, 7.881, 8.434], [9.187, 2.947, 10.268], [8.756, 3.938, 7.869], [3.432, 5.638, 8.317], [9.342, 2.672, 8.7], [8.288, 1.409, 12.251], [8.234, 9.219, 11.852], [5.652, 4.689, 10.696], [1.361, 0.591, 12.27], [7.536, 3.888, 12.288], [6.223, 2.142, 10.45], [1.342, 6.025, 9.76], [0.407, 1.832, 6.568], [3.043, 1.366, 8.286], [9.001, 9.326, 8.417], [4.945, 4.82, 6.187], [0.233, 7.231, 5.518], [10.45, 8.047, 10.838], [9.237, 6.753, 5.957], [2.695, 7.893, 10.233], [8.638, 3.799, 6.242], [2.546, 6.866, 8.942], [3.883, 5.871, 6.762], [1.753, 7.31, 6.044], [1.307, 7.175, 10.908], [5.962, 4.271, 12.271], [4.236, 0.688, 10.836], [9.83, 2.774, 5.741], [2.514, 5.866, 5.867], [5.71, 3.415, 8.215], [10.0, 3.495, 12.7], [0.602, 2.664, 14.739], [7.04, 8.724, 6.041], [1.876, 1.309, 10.889], [10.424, 0.078, 11.838], [8.46, 1.379, 8.222], [5.347, 3.391, 9.768], [8.406, 8.534, 16.264], [4.424, 7.41, 6.787], [8.888, 7.828, 11.282], [5.634, 8.903, 5.236], [5.444, 0.481, 14.505], [8.774, 2.92, 11.852], [9.16, 6.843, 7.58], [8.917, 5.226, 5.529], [3.167, 1.56, 9.919], [8.04, 7.411, 9.951], [3.354, 1.25, 6.718], [6.888, 8.104, 7.562], [7.515, 10.337, 18.062], [7.098, 3.296, 5.945], [4.581, 2.198, 6.206], [8.854, 0.055, 7.372], [9.555, 2.482, 15.287], [5.778, 0.459, 12.906], [1.863, 7.658, 7.664], [8.787, 6.72, 12.432], [2.172, 9.869, 13.065], [5.37, 1.49, 11.703], [8.114, 7.74, 5.294], [9.215, 1.556, 23.749], [6.925, 3.356, 19.306], [0.125, 5.128, 16.98], [6.406, 1.553, 23.799], [9.216, 5.058, 23.747], [5.024, 9.329, 17.998], [1.476, 3.304, 21.987], [3.971, 8.554, 23.75], [3.237, 8.561, 20.077], [6.742, 3.242, 17.301], [1.406, 5.622, 18.43], [0.01, 10.302, 23.376], [8.178, 6.499, 17.867], [3.659, 3.318, 19.423], [3.966, 1.56, 23.745], [5.282, 4.632, 19.565], [7.843, 1.555, 22.276], [5.272, 1.841, 19.29], [4.007, 6.803, 21.79], [6.659, 0.748, 15.517], [9.222, 8.556, 23.75], [0.146, 5.353, 19.99], [3.432, 6.921, 14.901], [3.963, 5.058, 23.75], [6.405, 5.054, 23.8], [4.001, 3.311, 21.79], [6.912, 8.346, 17.845], [5.26, 6.804, 23.376], [2.002, 7.958, 14.071], [2.594, 5.056, 22.274], [9.102, 6.663, 19.643], [9.706, 7.007, 16.478], [4.336, 6.655, 19.702], [6.726, 3.305, 21.986], [0.013, 6.805, 23.371], [1.454, 3.471, 18.814], [6.085, 7.365, 19.392], [8.967, 3.303, 18.464], [2.804, 1.46, 20.09], [9.252, 3.303, 21.792], [3.977, 8.166, 16.508], [10.189, 3.328, 19.959], [7.843, 5.055, 22.276], [4.01, 10.344, 19.516], [9.255, 10.303, 21.792], [1.156, 5.055, 23.797], [7.877, 1.675, 20.186], [8.991, 0.083, 19.466], [1.156, 1.554, 23.803], [6.412, 8.556, 23.801], [6.729, 10.304, 21.984], [5.255, 3.305, 23.374], [3.223, 6.736, 17.907], [2.153, 9.012, 15.818], [6.731, 6.806, 21.989], [5.263, 10.303, 23.374], [1.479, 10.305, 21.988], [4.005, 10.301, 21.793], [8.458, 8.6, 19.941], [9.256, 6.806, 21.79], [3.819, 3.305, 17.452], [2.598, 8.556, 22.276], [2.592, 1.555, 22.276], [5.829, 7.477, 16.352], [7.989, 4.963, 20.203], [1.482, 6.806, 21.982], [10.11, 0.138, 17.759], [0.006, 3.303, 23.376], [0.072, 1.386, 19.94], [7.847, 8.555, 22.277], [1.162, 8.553, 23.799], [3.189, 0.428, 17.695], [2.605, 0.443, 15.124], [8.675, 3.992, 16.487], [1.233, 4.135, 14.536], [3.713, 4.379, 14.929], [1.333, 1.382, 18.12], [4.373, 1.674, 14.977], [2.819, 5.176, 20.086], [5.041, 2.886, 12.545], [5.244, 1.706, 17.106], [1.483, 6.706, 12.447], [0.374, 7.204, 14.817], [6.946, 7.204, 14.155], [0.175, 7.3, 18.347], [10.201, 5.46, 13.51], [8.703, 5.698, 15.169], [1.402, 1.933, 16.016], [4.593, 9.648, 14.933], [8.698, 0.193, 16.09], [5.577, 5.301, 13.413]]}, "structure_after_r2SCAN": {"cell_angstrom": [10.5, 10.5, 29.0], "elements": "Si O Si O O O O O O Si O O Si O O O Si O O O Si O O O Si O O O O O Si O Si Si Si Si Si Si O O O O O Si Si O O O Si O O Si O Si Si O O Si O Si O O O O Si O O O O O Si O O Hf O O O O O O O O Hf Hf O Hf O O Hf O O O O O O O O O Hf Hf Hf Hf Hf Hf Hf O Hf O O O O O Hf Hf Hf Hf O O O Hf O O O Hf O O O Hf O O O O O Hf Hf O O O O Hf O Hf O O Lu Lu O Sr Lu O O O Lu O O Sr O Lu O O O Lu O", "tags": "0010100110000100011111110000010100001110001101101101011001100100011011102112212211121121212121122212121112211112112122112222112222121221121212211111111111111111111", "positions_angstrom": [[4.132, 8.754, 5.899], [2.688, 8.373, 5.197], [9.154, 10.526, 12.522], [7.721, 10.191, 6.26], [9.492, 10.23, 14.04], [3.812, 10.216, 6.506], [1.936, 1.716, 6.017], [3.825, 3.119, 9.97], [1.407, 1.68, 13.476], [5.612, 3.394, 6.61], [0.353, 2.418, 8.107], [10.269, 0.332, 6.613], [8.254, 7.881, 8.434], [9.235, 2.968, 10.261], [8.756, 3.938, 7.869], [3.432, 5.638, 8.317], [9.342, 2.672, 8.7], [8.426, 1.454, 12.272], [8.329, 9.28, 11.836], [5.746, 4.729, 10.672], [1.461, 0.644, 12.184], [7.616, 3.904, 12.28], [6.317, 2.176, 10.386], [1.347, 6.054, 9.77], [0.407, 1.832, 6.568], [3.043, 1.366, 8.286], [9.001, 9.326, 8.417], [4.945, 4.82, 6.187], [0.233, 7.231, 5.518], [10.497, 8.105, 10.779], [9.237, 6.753, 5.957], [2.734, 7.932, 10.182], [8.638, 3.799, 6.242], [2.546, 6.866, 8.942], [3.883, 5.871, 6.762], [1.753, 7.31, 6.044], [1.353, 7.248, 10.874], [6.046, 4.279, 12.24], [4.323, 0.717, 10.759], [9.83, 2.774, 5.741], [2.514, 5.866, 5.867], [5.71, 3.415, 8.215], [10.107, 3.572, 12.663], [0.768, 2.773, 14.601], [7.04, 8.724, 6.041], [1.96, 1.397, 10.838], [10.542, 0.129, 11.692], [8.46, 1.379, 8.222], [5.411, 3.43, 9.765], [8.627, 8.719, 16.154], [4.424, 7.41, 6.787], [8.947, 7.882, 11.246], [5.634, 8.903, 5.236], [5.637, 0.555, 14.375], [8.871, 2.966, 11.851], [9.16, 6.843, 7.58], [8.917, 5.226, 5.529], [3.243, 1.61, 9.885], [8.05, 7.438, 9.957], [3.354, 1.25, 6.718], [6.888, 8.104, 7.562], [7.756, 10.576, 17.908], [7.098, 3.296, 5.945], [4.581, 2.198, 6.206], [8.854, 0.055, 7.372], [9.746, 2.56, 15.206], [5.934, 0.474, 12.777], [1.863, 7.658, 7.664], [8.877, 6.765, 12.381], [2.308, 9.943, 12.955], [5.468, 1.509, 11.617], [8.114, 7.74, 5.294], [9.483, 1.758, 23.571], [7.171, 3.531, 19.157], [0.332, 5.301, 16.868], [6.674, 1.756, 23.621], [9.484, 5.26, 23.569], [5.285, 9.575, 17.807], [1.744, 3.507, 21.81], [4.239, 8.756, 23.572], [3.479, 8.753, 19.908], [6.994, 3.372, 17.156], [1.635, 5.829, 18.279], [0.278, 10.505, 23.198], [8.387, 6.678, 17.734], [3.913, 3.507, 19.242], [4.234, 1.763, 23.567], [5.532, 4.822, 19.374], [8.111, 1.757, 22.098], [5.521, 2.023, 19.138], [4.275, 7.006, 21.612], [6.884, 0.818, 15.344], [9.49, 8.758, 23.572], [0.397, 5.56, 19.84], [3.658, 7.045, 14.793], [4.231, 5.26, 23.573], [6.673, 5.256, 23.622], [4.269, 3.514, 21.612], [7.147, 8.559, 17.704], [5.528, 7.007, 23.198], [2.204, 8.057, 13.978], [2.863, 5.258, 22.096], [9.348, 6.859, 19.479], [9.9, 7.181, 16.343], [4.591, 6.832, 19.54], [6.994, 3.507, 21.809], [0.281, 7.007, 23.194], [1.717, 3.675, 18.637], [6.309, 7.619, 19.267], [9.218, 3.469, 18.335], [3.051, 1.653, 19.91], [9.52, 3.506, 21.615], [4.199, 8.324, 16.38], [10.468, 3.537, 19.801], [8.111, 5.257, 22.098], [4.245, 10.529, 19.337], [9.523, 10.506, 21.614], [1.424, 5.258, 23.619], [8.112, 1.856, 20.028], [9.244, 0.285, 19.301], [1.424, 1.756, 23.625], [6.68, 8.758, 23.624], [6.997, 10.506, 21.806], [5.523, 3.507, 23.196], [3.456, 6.909, 17.767], [2.352, 9.124, 15.694], [6.999, 7.008, 21.811], [5.531, 10.505, 23.196], [1.747, 10.508, 21.81], [4.274, 10.504, 21.615], [8.706, 8.803, 19.759], [9.524, 7.008, 21.612], [4.082, 3.422, 17.282], [2.866, 8.758, 22.098], [2.86, 1.758, 22.099], [6.048, 7.627, 16.261], [8.242, 5.152, 20.034], [1.75, 7.009, 21.804], [10.367, 0.319, 17.603], [0.274, 3.506, 23.198], [0.317, 1.591, 19.786], [8.116, 8.757, 22.099], [1.43, 8.756, 23.621], [3.391, 0.564, 17.519], [2.793, 0.558, 15.01], [8.91, 4.143, 16.368], [1.384, 4.248, 14.399], [3.833, 4.444, 14.902], [1.58, 1.572, 17.971], [4.59, 1.753, 14.859], [3.068, 5.364, 19.926], [5.123, 2.895, 12.466], [5.528, 1.807, 16.962], [1.593, 6.784, 12.392], [0.582, 7.304, 14.715], [7.03, 7.199, 14.068], [0.402, 7.502, 18.177], [10.37, 5.573, 13.418], [8.891, 5.841, 15.064], [1.636, 2.11, 15.869], [4.778, 9.737, 14.805], [8.939, 0.381, 15.947], [5.655, 5.301, 13.386]]}, "run_times": ["melt and quench of 2 cells with the learned potential PET-MAD, 64 runs (163 atoms): 2,035 to 5,457 s each on 4 vCPUs (AMD EPYC, Intel Xeon).", "r²SCAN relaxation, 127 runs (163 atoms): 138 to 1,285 s each on 16 vCPUs (AMD EPYC, Intel Xeon).", "HSE06 single point, 4 runs (163 atoms): 678 to 1,212 s each on 16 vCPUs (Intel Xeon)."]}